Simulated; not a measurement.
{"formula": "CeB6", "space_group": "Pm-3m", "property": "magnetic moments under pressure", "method": {"name": "r²SCAN, from cells of slightly less and more volume with the shape and atoms relaxed, at 0 K", "program": "dft", "known_error": "In our tests of r²SCAN on three strongly magnetic metals, the net moment's fall with pressure was within 12% of the measured one in two of them, but three times too small in YFe₂, and in 29 crystals whose d ln m/d ln V was 1 or more, another meta-GGA found no magnetic order in half, and typically differed by a factor of two in the rest."}, "notes": ["The remaining notes are on the crystal's structure and ground state.", "r²SCAN leaves the 4f electron of trivalent Ce at the Fermi level, which can make an insulator a metal. A partly filled 4f shell has several states in r²SCAN, and a calculation can end in one that is up to 0.1 eV per atom above the lowest.", "r²SCAN can give a metal moments that are too large, or that the real one lacks, and can choose the wrong order."], "caution": "Some of these results are doubtful; see the notes after them.", "structure": {"cell": {"a": 4.127}, "sites": [["Ce", "1a", 0, 0, 0], ["B", "6f", 0.1993, 0.5, 0.5]], "relaxed_in": "r²SCAN", "starting_structure": "a measured one from the Crystallography Open Database"}, "values": {"log_moment_slope_with_log_volume": null, "hydrostatic_bulk_modulus_GPa": null}, "measured": ["The measured bulk modulus is 168 GPa, at 300 K, by ultrasound (quoted by Foroozani et al., arXiv:1405.5909, 2014).", "Crystals usually soften as they warm, so a modulus that is measured at room temperature tends to lie below the true one at 0 K."], "ground_state": {"method": "r²SCAN", "program": "dft", "energy_above_hull_meV_per_atom": 0, "magnetic_order": "antiferromagnetic", "kind_of_order_is_decided_in_this_method": false}, "notes_on_the_results": {"notes": ["Under pressure the energy jumps in a strained cell, as it does where the electrons end in another state, so the numbers that follow may be far off, and don't count as results. With 2% less and more volume (steps of 0.02 in ln V), and the shape and atoms relaxed, in the same magnetic order, the pressure changes by +3.54 and −2.92 GPa, which is a bulk modulus of 162 GPa. The integral of the spin density's size, which is 0.15 μB per atom, changes by −2.60% when squeezed and by +5.25% when stretched. Those make no single slope, as where the spin state changes. The squeezed side alone gives a d ln m/d ln V of 1.30 and the stretched side 2.63, and neither counts as a result.", "Its elastic constants didn't settle whether the structure is mechanically stable, and these results are for it with its symmetry kept.", "The remaining notes are on the crystal's structure and ground state.", "The magnetic order is undecided, since the states that were compared may fill their orbitals differently."]}, "run_times": {"this_property": ["r²SCAN relaxation in a fixed cell, 5 runs (14 atoms, 576 k-points, spin-polarised, 3 steps): 42 to 70 s each on 16 vCPUs (AMD EPYC), summing to 4.6 min."]}}